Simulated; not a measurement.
{"formula": "MgNi2Sb", "space_group": "Fm-3m", "property": "optical response and colour of a metal", "method": {"name": "r²SCAN", "program": "dft", "known_error": "In our tests on 21 metals, its reflectance near 633 nm missed the measured one by 4 percentage points in the median, but by 19 to 28 in copper, TiN and AuAl₂, and in an earlier test by 38 in VN."}, "notes": ["The spectrum is that of independent particles, without local fields or spin–orbit coupling. The free electrons' damping isn't calculated, but taken as 0.1 eV. The transitions between bands are smeared by 0.1 eV, and their lifetimes, which would smooth peaks and dips, are left out.", "A reflectance is a flat surface's at normal incidence, and the colour is that of its mirror reflection in daylight. They and ε are means over polarisations. The film is free-standing and has that mean ε, and the sunlight is AM1.5G. The sphere is far smaller than the wavelength, and a value for a range is a mean over photon energy.", "The lowest plasmon is taken as the first energy at which ε₁ rises through zero with an ε₂ under 2, or under 5 if that zero is sharp. The strongest peak of energy loss can lie far higher."], "caution": "The crystal's structure or ground state is in some doubt; see the notes after the results.", "structure": {"cell": {"a": 6.111}, "sites": [["Mg", "4a", 0, 0, 0], ["Ni", "8c", 0.25, 0.25, 0.25], ["Sb", "4b", 0.5, 0.5, 0.5]], "relaxed_in": "r²SCAN", "starting_structure": "a measured one from the Crystallography Open Database"}, "values": {"unscreened_plasma_energy_of_free_electrons_eV": 5.72, "lowest_plasmon_eV": 1.29, "interband_onset_eV": null, "width_of_clear_window_above_plasmon_eV": 0.0, "reflectance_percent": {"450 nm": 45, "550 nm": 62, "633 nm": 55, "650 nm": 53}, "permittivity_at_633_nm": {"ε1": 13, "ε2": 28}, "interband_ε2": {"0.5 eV": 6.7, "0.75 eV": 1.8, "1 eV": 1.9, "1.25 eV": 3.0, "1.5 eV": 4.8, "2 eV": 29, "3 eV": 12, "5 eV": 9.0}, "colour_CIELAB": {"L*": 82, "a*": -8, "b*": 12, "C*": 14}, "sunlight_absorbed_by_an_opaque_piece_percent": 44, "daylight_through_a_10_nm_film_percent": 18, "absorption_of_a_small_sphere_in_water_um2_per_um3": {"400 to 700 nm": 16, "700 to 1350 nm": 9.1}, "mean_interband_ε2_from_800_to_2500_nm": 2.9}, "ground_state": {"method": "r²SCAN", "program": "dft", "energy_above_hull_meV_per_atom": 127, "magnetic_order": "none"}, "notes_on_the_results": {"notes": ["With the transitions between bands, the lowest plasmon lies at 1.29 eV, where the mean ε₁ rises through zero and ε₂, with the free electrons' part, is 4.6. With such a loss a zero counts only if its width is under a fifth of its energy, and this one's width is 0.20 eV, which depends on the assumed damping.", "Up to 8 eV, the mean ε₂ of the transitions between bands has local peaks of 31 at 2.1 eV and 18 at 5.8 eV. It is already over 1 at 0.3 eV, the lowest energy that is looked at, so no onset is given. It is over 1 at the plasmon, so no clear window, in which it would stay under 1, opens there.", "Between 0.5 and 5 eV, a small sphere of it in water absorbs with its most prominent peak at 1.22 eV, where its cross-section for each volume is 28 μm² per μm³ and ε is −3.1 + 4.7i. By 5 eV that cross-section has risen further, to 37. The sphere's plasmon needs ε₁ near −3.5 and a small ε₂.", "The remaining notes are on the crystal's structure and ground state.", "Learned potentials relaxed some other structures of this formula and put them higher, and DFT didn't calculate them, so one may still be lower."]}, "run_times": {"this_property": ["r²SCAN single point with independent-particle optics (4 atoms, 1,024 k-points, 29 empty bands): 53 s on 4 vCPUs (AMD EPYC)."]}}